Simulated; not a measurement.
{"formula": "ZrSeS", "space_group": "P3m1", "property": "relaxed structure and ground state", "method": {"name": "r²SCAN+rVV10", "program": "dft", "in_general": "The crystal is relaxed with density functional theory in a plane-wave PAW code, using r²SCAN+rVV10, with spin. That is r²SCAN, a meta-GGA functional, with the nonlocal rVV10 term for dispersion forces. DFT starts from a learned potential's guess (PET-MAD or PET-OMat) where that lies near the starting structure, and from the starting structure too where the guess goes far. A few collinear magnetic orders are tried wherever a moment survives, and the relaxation keeps the starting symmetry unless such an order lowers it. All this is at 0 K, for perfectly ordered crystals, without zero-point energy, spin–orbit coupling or a Hubbard U.", "caveats": ["Real crystals have S and Se mixed at random. This is an ordered model, with S on one side of each layer and Se on the other."]}, "structure": {"cell": {"a": 3.731, "c": 6.029}, "sites": [["Zr", "1a", 0, 0, 0], ["Se", "1b", "1/3", "2/3", 0.2686], ["S", "1c", "2/3", "1/3", 0.7697]], "relaxed_in": "r²SCAN+rVV10", "starting_structure": "a calculated one from the Materials Project", "before_relaxation": {"space_group": "P3m1", "cell": {"a": 3.75, "c": 6.235}, "sites": [["Zr", "1a", 0, 0, 0], ["Se", "1b", "1/3", "2/3", 0.2591], ["S", "1c", "2/3", "1/3", 0.7784]]}}, "values": {"volume_Å3_per_atom": 24.23, "density_g_per_cm3": 4.62, "formation_energy_eV_per_atom": -1.682, "cohesive_energy_eV_per_atom": 5.6, "band_gap_eV": 0.91, "least_direct_gap_eV": 1.56, "magnetic_order": "none"}, "notes_on_the_results": {"notes": ["Relaxed ZrSeS: space group P3m1, 3 atoms in the primitive cell, 24.23 Å³ per atom, 4.62 g/cm³", "Neighbours: Zr has 3 S at 2.56 Å and 3 Se at 2.69 Å [ZrS₃Se₃ octahedron]. Se has 3 Zr at 2.69 Å. S has 3 Zr at 2.56 Å. The shortest Zr–Zr distance is 3.73 Å.", "The strongest bonds, judged by their lengths, form layers, and the shortest contact between those is Se–S at 3.71 Å.", "Formation energy: −1.682 eV per atom, from ω-Zr (space group P6/mmm, lower in r²SCAN+rVV10 than its usual form), trigonal Se (space group P3_121) and orthorhombic S₈ (space group Fddd).", "Magnetism: no moments survive from a start with parallel spins.", "Band gap (r²SCAN+rVV10): 0.91 eV, indirect, from Γ to L. The least direct gap is 1.56 eV, at Γ."]}, "run_times": {"this_calculation": ["r²SCAN+rVV10 single point, 2 runs (3 atoms): 6 s (600 k-points) and 16 s (144 k-points, spin-polarised) on 4 vCPUs.", "r²SCAN+rVV10 relaxation, 3 runs (3 atoms): from 8 s (600 k-points, 4 steps) to 17 s (288 k-points, 7 steps) on 4 vCPUs, summing to 35 s.", "r²SCAN+rVV10 single point with band energies, 3 runs (3 atoms, 375 k-points): from 7 s (bands at 15 k-points) to 13 s (bands at 207 k-points) on 4 vCPUs (AMD EPYC), summing to 28 s.", "Together these used 5.7 vCPU-minutes."]}}